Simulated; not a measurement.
{"formula": "VOCl", "space_group": "Pmmn", "property": "relaxed structure and ground state", "method": {"name": "PBE", "program": "dft", "in_general": "The crystal is relaxed with density functional theory in a plane-wave PAW code, using PBE, a GGA functional, with spin. DFT starts from a learned potential's guess (PET-MAD or PET-OMat) where that lies near the starting structure, and from the starting structure too where the guess goes far. A few collinear magnetic orders are tried wherever a moment survives, and the relaxation keeps the starting symmetry unless such an order lowers it. All this is at 0 K, for perfectly ordered crystals, without zero-point energy, spin–orbit coupling, a Hubbard U or long-range dispersion forces.", "caveats": ["The ground state's runs didn't search the filling of the open d or f shell, so a state of lower energy, perhaps with a gap, may have been missed."]}, "structure": {"origin_choice": 2, "cell": {"a": 3.303, "b": 3.761, "c": 8.993}, "sites": [["V", "2a", 0.25, 0.25, 0.103], ["O", "2b", 0.25, 0.75, 0.0456], ["Cl", "2b", 0.25, 0.75, 0.7093]], "relaxed_in": "PBE", "starting_structure": "a measured one from the Crystallography Open Database", "before_relaxation": {"space_group": "Pmmn", "origin_choice": 2, "cell": {"a": 3.3, "b": 3.78, "c": 7.91}, "sites": [["V", "2a", 0.25, 0.25, 0.1148], ["O", "2b", 0.25, 0.75, 0.0458], ["Cl", "2b", 0.25, 0.75, 0.6721]]}}, "values": {"volume_Å3_per_atom": 18.62, "density_g_per_cm3": 3.04, "formation_energy_eV_per_atom": -1.812, "band_gap_eV": 0.0, "magnetic_order": "antiferromagnetic", "net_spin_moment_μB_per_formula_unit": 0.0, "largest_atomic_spin_moment_μB": 1.47}, "measured": ["Measured at an unlisted temperature: a = 3.300 Å, b = 3.780 Å and c = 7.910 Å (Haase and Brauer, Acta Crystallographica B 31, 2521, 1975; COD 2106692). The relaxed volume is 13.2% larger. In the measured cell, the relaxed fractional coordinates put every atom within 0.30 Å of its measured place."], "notes_on_the_results": {"notes": ["Relaxed VOCl: space group Pmmn, 6 atoms in the primitive cell, 18.62 Å³ per atom, 3.04 g/cm³", "Neighbours: V has 4 O (2 at 1.95 and 2 at 2.12 Å) and 2 Cl at 2.36 Å [VO₄Cl₂ octahedron, angles 80 to 102°]. O has 4 V (2 at 1.95 and 2 at 2.12 Å). Cl has 2 V at 2.36 Å (89° apart). The shortest V–V distance is 3.11 Å.", "The strongest bonds, judged by their lengths, form layers, and the shortest contact between those is Cl–Cl at 4.52 Å.", "DFT ends in this structure both from the starting structure and from a learned potential's guess.", "Formation energy: −1.812 eV per atom, from bcc V (space group Im-3m), O₂ molecules and Cl₂ molecules.", "Magnetism: undecided, since the lowest states are too close to rank with confidence. One has a net moment of 2.0 μB per formula unit, and the results here are for another, which is antiferromagnetic, with no net moment. Spins are opposed in 1/4 of the V–V pairs at 3.11 Å and in half at 3.30 Å. The spins form (102) layers 2.7 Å apart, two up and two down. The pairs that O bridges at over 140° are V–O–V at 3.76 Å (149°), all parallel. The moments within atomic spheres, whose radii are about 0.4 of each atom's shortest bond and so grow with it, are V ±1.46, O ±0.03 μB.", "This is the lowest state found from 15 collinear starts. On the structure relaxed from parallel spins, rougher runs with fewer k-points give the states these energies in meV per V, by the share of V–V pairs that are opposed: parallel, 0; none at 3.10 Å, none at 3.78 Å and all at 7.52 Å, 0.0; this order (1/4 at 3.10 Å, none at 3.78 Å and 3/4 at 7.52 Å), +8.2; all at 3.10 Å, none at 3.78 Å and all at 7.52 Å, +15.4; half at 3.10 Å, all at 3.78 Å and half at 7.52 Å, +46. With each relaxed and with the full k-points, this state lies 2.9 meV per V below parallel spins. The list leaves out further states, from +17.1 up.", "This order shifts atoms by up to 0.05 Å, which is averaged out in the structure above. Before that averaging, half of V has 4 O (2 at 1.95, 1 at 2.10 and 1 at 2.12 Å) and half has 4 O (2 at 1.95, 1 at 2.13 and 1 at 2.15 Å).", "Band gap (PBE): none, so it is a metal. The density of states at the Fermi level, averaged over about 0.1 eV, is 0.69 per eV per atom."]}, "run_times": {"this_calculation": ["PBE single point, 21 runs: from 3 s (6 atoms, 180 k-points, light settings) to 18 s (12 atoms, 96 k-points, spin-polarised, light settings) on 4 vCPUs, summing to 2.8 min.", "PBE single point, 3 runs (24 atoms, spin-polarised, light settings): from 6 s (48 k-points) to 9 s (54 k-points) on 16 vCPUs, summing to 21 s.", "PBE relaxation, 10 runs (spin-polarised): from 6 s (12 atoms, 200 k-points, 2 steps) to 48 s (12 atoms, 432 k-points, 7 steps) on 16 vCPUs, summing to 4.3 min.", "PBE relaxation, 2 runs (6 atoms, spin-polarised): 6 s (120 k-points, 2 steps) and 13 s (144 k-points, 8 steps) on 4 vCPUs (AMD EPYC).", "PBE single point with band energies (24 atoms, 216 k-points, bands at 166 k-points, spin-polarised): 44 s on 16 vCPUs (AMD EPYC).", "Together these used 99 vCPU-minutes."]}}